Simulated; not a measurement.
{"series": "On GaF₃(01-12) at its fivefold site, one Ga atom takes one I after another", "what_changes": "their number", "about": "These values are gathered from the members' own records, and the series may have further members that aren't given here. A pair of members is compared in the methods that have both. The methods disagree on it if two put it in opposite orders, each by more than any stated margin, and it's otherwise too close to tell if one is within that margin. Signs are counted likewise. A percentage is null where the mean size is within the margin. Agreement between methods doesn't show that they're right.", "quantities": [{"quantity": "the energy to take up the last ligand from its acid, in eV", "methods_and_checks": ["A model of a step in thermal atomic layer etching. Materials and reagents are varied systematically, so this pair needn't be a known or workable etch. Each value is the energy of its equation's right side less the left, so a large positive one is a very unfavourable step. What isn't in square brackets is a gas. Each gas is the one written molecule, though some would condense or form dimers, as those of Al and Ga do strongly. Plane-wave PAW DFT, with no zero-point terms. Learned potentials proposed the structures, r²SCAN+rVV10 converged them, and any other method is a single point on those. RPBE has no dispersion term, so can put a state that dispersion binds, as it does a large adsorbed molecule, far too high. This sort missed our check against the temperatures at which chlorosilanes and TiCl₄ begin to etch fluoride powders, which tests only an order. Over 17 cases, the energy of an atom's whole removal from one flat face in r²SCAN+rVV10 put 28 of 38 like pairs (74%) in the measured order, where the mark was 75% and chance gives 50%. Those cases rest on seven slabs, and no other ligand or sort of surface was tested. With two or more ligands on the atom, one search alone can miss a far lower form. "], "members": [{"member": "1", "note": "[surface] + HI → [Ga with 1 I] + HF.", "r²SCAN+rVV10": -0.36, "HSE06-D3(BJ)": -0.49, "rev-vdW-DF2": -0.4, "RPBE": -0.06, "ωB97M-V": -0.36}, {"member": "2", "note": "[Ga with 1 I] + HI → [Ga with 2 I] + HF. By a learned potential, the surface with 2 I on its Ga atom and 2 F fewer is metastable by about 1.0 eV.", "r²SCAN+rVV10": 0.11, "HSE06-D3(BJ)": 0.0, "rev-vdW-DF2": 0.07, "RPBE": 0.56, "ωB97M-V": 0.12}, {"member": "3", "note": "[Ga with 2 I] + HI → [Ga with 3 I] + HF. With 3 I, the Ga atom has moved 4.2 Å from its site, and is already partly removed. By a learned potential, the surface with 3 I on its Ga atom and 3 F fewer is metastable by about 2.2 eV.", "r²SCAN+rVV10": 0.86, "HSE06-D3(BJ)": 0.38, "rev-vdW-DF2": 0.38, "RPBE": -0.43, "ωB97M-V": 0.75}], "agreement": {"margin": 0.03, "all methods but RPBE": {"on_each_member's_sign": {"agree": 2, "disagree": 0, "too_close_to_tell": 1}, "on_each_pair's_order": {"agree": 3, "disagree": 0}}, "all methods": {"on_each_member's_sign": {"agree": 1, "disagree": 1, "too_close_to_tell": 1}, "on_each_pair's_order": {"agree": 1, "disagree": 2}}, "HSE06-D3(BJ) against r²SCAN+rVV10": {"on_each_member's_sign": {"agree": 2, "disagree": 0, "too_close_to_tell": 1}, "on_each_pair's_order": {"agree": 3, "disagree": 0}, "mean_difference": -0.24, "mean_absolute_difference_as_percent_of_the_mean_size": 54.1, "mean_absolute_difference_in_changes_between_members_as_percent_of_their_mean_size": 30.3}, "rev-vdW-DF2 against r²SCAN+rVV10": {"on_each_member's_sign": {"agree": 3, "disagree": 0}, "on_each_pair's_order": {"agree": 3, "disagree": 0}, "mean_difference": -0.187, "mean_absolute_difference_as_percent_of_the_mean_size": 42.1, "mean_absolute_difference_in_changes_between_members_as_percent_of_their_mean_size": 36.1}, "ωB97M-V against r²SCAN+rVV10": {"on_each_member's_sign": {"agree": 3, "disagree": 0}, "on_each_pair's_order": {"agree": 3, "disagree": 0}, "mean_difference": -0.0333, "mean_absolute_difference_as_percent_of_the_mean_size": 9.0, "mean_absolute_difference_in_changes_between_members_as_percent_of_their_mean_size": 9.8}, "RPBE against r²SCAN+rVV10": {"on_each_member's_sign": {"agree": 2, "disagree": 1}, "on_each_pair's_order": {"agree": 1, "disagree": 2}, "mean_difference": -0.18, "mean_absolute_difference_as_percent_of_the_mean_size": 153.4, "mean_absolute_difference_in_changes_between_members_as_percent_of_their_mean_size": 142.6}}}, {"quantity": "the energy for the atom to leave with its ligands, in eV", "methods_and_checks": ["A model of a step in thermal atomic layer etching. Materials and reagents are varied systematically, so this pair needn't be a known or workable etch. Each value is the energy of its equation's right side less the left, so a large positive one is a very unfavourable step. What isn't in square brackets is a gas. Each gas is the one written molecule, though some would condense or form dimers, as those of Al and Ga do strongly. Plane-wave PAW DFT, with no zero-point terms. Learned potentials proposed the structures, r²SCAN+rVV10 converged them, and any other method is a single point on those. RPBE has no dispersion term, so can put a state that dispersion binds, as it does a large adsorbed molecule, far too high. This sort missed our check against the temperatures at which chlorosilanes and TiCl₄ begin to etch fluoride powders, which tests only an order. Over 17 cases, the energy of an atom's whole removal from one flat face in r²SCAN+rVV10 put 28 of 38 like pairs (74%) in the measured order, where the mark was 75% and chance gives 50%. Those cases rest on seven slabs, and no other ligand or sort of surface was tested. With two or more ligands on the atom, one search alone can miss a far lower form. "], "members": [{"member": "1", "note": "[Ga with 1 I] → [vacancy] + GaF₂I. In r²SCAN+rVV10 the vacancy can heal by 1.1 eV.", "r²SCAN+rVV10": 4.47, "HSE06-D3(BJ)": 4.0, "rev-vdW-DF2": 3.5, "RPBE": 1.71, "ωB97M-V": 4.27}, {"member": "2", "note": "[Ga with 2 I] → [vacancy] + GaFI₂. By a learned potential, the surface with 2 I on its Ga atom and 2 F fewer is metastable by about 1.0 eV. In r²SCAN+rVV10 the vacancy can heal by 1.1 eV.", "r²SCAN+rVV10": 3.79, "HSE06-D3(BJ)": 3.33, "rev-vdW-DF2": 2.87, "RPBE": 0.59, "ωB97M-V": 3.59}, {"member": "3", "note": "[Ga with 3 I] → [vacancy] + GaI₃. With 3 I, the Ga atom has moved 4.2 Å from its site, and is already partly removed. By a learned potential, the surface with 3 I on its Ga atom and 3 F fewer is metastable by about 2.2 eV. In r²SCAN+rVV10 the vacancy can heal by 1.1 eV.", "r²SCAN+rVV10": 2.42, "HSE06-D3(BJ)": 2.29, "rev-vdW-DF2": 1.98, "RPBE": 0.53, "ωB97M-V": 2.32}], "agreement": {"margin": 0.03, "all methods but RPBE": {"on_each_member's_sign": {"agree": 3, "disagree": 0}, "on_each_pair's_order": {"agree": 3, "disagree": 0}}, "all methods": {"on_each_member's_sign": {"agree": 3, "disagree": 0}, "on_each_pair's_order": {"agree": 3, "disagree": 0}}, "HSE06-D3(BJ) against r²SCAN+rVV10": {"on_each_member's_sign": {"agree": 3, "disagree": 0}, "on_each_pair's_order": {"agree": 3, "disagree": 0}, "mean_difference": -0.353, "mean_absolute_difference_as_percent_of_the_mean_size": 9.9, "mean_absolute_difference_in_changes_between_members_as_percent_of_their_mean_size": 16.6}, "rev-vdW-DF2 against r²SCAN+rVV10": {"on_each_member's_sign": {"agree": 3, "disagree": 0}, "on_each_pair's_order": {"agree": 3, "disagree": 0}, "mean_difference": -0.777, "mean_absolute_difference_as_percent_of_the_mean_size": 21.8, "mean_absolute_difference_in_changes_between_members_as_percent_of_their_mean_size": 25.9}, "ωB97M-V against r²SCAN+rVV10": {"on_each_member's_sign": {"agree": 3, "disagree": 0}, "on_each_pair's_order": {"agree": 3, "disagree": 0}, "mean_difference": -0.167, "mean_absolute_difference_as_percent_of_the_mean_size": 4.7, "mean_absolute_difference_in_changes_between_members_as_percent_of_their_mean_size": 4.9}, "RPBE against r²SCAN+rVV10": {"on_each_member's_sign": {"agree": 3, "disagree": 0}, "on_each_pair's_order": {"agree": 3, "disagree": 0}, "mean_difference": -2.62, "mean_absolute_difference_as_percent_of_the_mean_size": 73.5, "mean_absolute_difference_in_changes_between_members_as_percent_of_their_mean_size": 63.9}}}, {"quantity": "the energy of the whole removal from this site, in eV", "methods_and_checks": ["A model of a step in thermal atomic layer etching. Materials and reagents are varied systematically, so this pair needn't be a known or workable etch. Each value is the energy of its equation's right side less the left, so a large positive one is a very unfavourable step. What isn't in square brackets is a gas. Each gas is the one written molecule, though some would condense or form dimers, as those of Al and Ga do strongly. Plane-wave PAW DFT, with no zero-point terms. Learned potentials proposed the structures, r²SCAN+rVV10 converged them, and any other method is a single point on those. RPBE has no dispersion term, so can put a state that dispersion binds, as it does a large adsorbed molecule, far too high. This sort missed our check against the temperatures at which chlorosilanes and TiCl₄ begin to etch fluoride powders, which tests only an order. Over 17 cases, the energy of an atom's whole removal from one flat face in r²SCAN+rVV10 put 28 of 38 like pairs (74%) in the measured order, where the mark was 75% and chance gives 50%. Those cases rest on seven slabs, and no other ligand or sort of surface was tested. With two or more ligands on the atom, one search alone can miss a far lower form. "], "members": [{"member": "1", "note": "[surface] + HI → [vacancy] + GaF₂I + HF. In r²SCAN+rVV10 the vacancy can heal by 1.1 eV.", "r²SCAN+rVV10": 4.11, "HSE06-D3(BJ)": 3.51, "rev-vdW-DF2": 3.1, "RPBE": 1.64, "ωB97M-V": 3.9}, {"member": "2", "note": "[surface] + 2 HI → [vacancy] + GaFI₂ + 2 HF. In r²SCAN+rVV10 the vacancy can heal by 1.1 eV.", "r²SCAN+rVV10": 3.55, "HSE06-D3(BJ)": 2.84, "rev-vdW-DF2": 2.54, "RPBE": 1.09, "ωB97M-V": 3.35}, {"member": "3", "note": "[surface] + 3 HI → [vacancy] + GaI₃ + 3 HF. In r²SCAN+rVV10 the vacancy can heal by 1.1 eV.", "r²SCAN+rVV10": 3.03, "HSE06-D3(BJ)": 2.18, "rev-vdW-DF2": 2.03, "RPBE": 0.6, "ωB97M-V": 2.83}], "agreement": {"margin": 0.03, "all methods but RPBE": {"on_each_member's_sign": {"agree": 3, "disagree": 0}, "on_each_pair's_order": {"agree": 3, "disagree": 0}}, "all methods": {"on_each_member's_sign": {"agree": 3, "disagree": 0}, "on_each_pair's_order": {"agree": 3, "disagree": 0}}, "HSE06-D3(BJ) against r²SCAN+rVV10": {"on_each_member's_sign": {"agree": 3, "disagree": 0}, "on_each_pair's_order": {"agree": 3, "disagree": 0}, "mean_difference": -0.72, "mean_absolute_difference_as_percent_of_the_mean_size": 20.2, "mean_absolute_difference_in_changes_between_members_as_percent_of_their_mean_size": 23.1}, "rev-vdW-DF2 against r²SCAN+rVV10": {"on_each_member's_sign": {"agree": 3, "disagree": 0}, "on_each_pair's_order": {"agree": 3, "disagree": 0}, "mean_difference": -1.01, "mean_absolute_difference_as_percent_of_the_mean_size": 28.3, "mean_absolute_difference_in_changes_between_members_as_percent_of_their_mean_size": 0.9}, "ωB97M-V against r²SCAN+rVV10": {"on_each_member's_sign": {"agree": 3, "disagree": 0}, "on_each_pair's_order": {"agree": 3, "disagree": 0}, "mean_difference": -0.203, "mean_absolute_difference_as_percent_of_the_mean_size": 5.7, "mean_absolute_difference_in_changes_between_members_as_percent_of_their_mean_size": 0.9}, "RPBE against r²SCAN+rVV10": {"on_each_member's_sign": {"agree": 3, "disagree": 0}, "on_each_pair's_order": {"agree": 3, "disagree": 0}, "mean_difference": -2.45, "mean_absolute_difference_as_percent_of_the_mean_size": 68.8, "mean_absolute_difference_in_changes_between_members_as_percent_of_their_mean_size": 3.7}}}, {"quantity": "the energy of the whole removal from the bulk crystal, in eV", "methods_and_checks": ["A model of a step in thermal atomic layer etching. Materials and reagents are varied systematically, so this pair needn't be a known or workable etch. Each value is the energy of its equation's right side less the left, so a large positive one is a very unfavourable step. What isn't in square brackets is a gas. Each gas is the one written molecule, though some would condense or form dimers, as those of Al and Ga do strongly. Plane-wave PAW DFT, with no zero-point terms. Learned potentials proposed the structures, r²SCAN+rVV10 converged them, and any other method is a single point on those. RPBE has no dispersion term, so can put a state that dispersion binds, as it does a large adsorbed molecule, far too high. This sort missed our check against the temperatures at which chlorosilanes and TiCl₄ begin to etch fluoride powders, which tests only an order. Over 17 cases, the energy of an atom's whole removal from one flat face in r²SCAN+rVV10 put 28 of 38 like pairs (74%) in the measured order, where the mark was 75% and chance gives 50%. Those cases rest on seven slabs, and no other ligand or sort of surface was tested. With two or more ligands on the atom, one search alone can miss a far lower form. "], "members": [{"member": "1", "note": "[Ga's share of the crystal] + HI → GaF₂I + HF.", "r²SCAN+rVV10": 2.28, "HSE06-D3(BJ)": 1.81, "rev-vdW-DF2": 1.58, "RPBE": 0.5, "ωB97M-V": 2.11}, {"member": "2", "note": "[Ga's share of the crystal] + 2 HI → GaFI₂ + 2 HF.", "r²SCAN+rVV10": 1.72, "HSE06-D3(BJ)": 1.14, "rev-vdW-DF2": 1.03, "RPBE": -0.05, "ωB97M-V": 1.55}, {"member": "3", "note": "[Ga's share of the crystal] + 3 HI → GaI₃ + 3 HF.", "r²SCAN+rVV10": 1.2, "HSE06-D3(BJ)": 0.48, "rev-vdW-DF2": 0.52, "RPBE": -0.55, "ωB97M-V": 1.03}], "agreement": {"margin": 0.03, "all methods but RPBE": {"on_each_member's_sign": {"agree": 3, "disagree": 0}, "on_each_pair's_order": {"agree": 3, "disagree": 0}}, "all methods": {"on_each_member's_sign": {"agree": 1, "disagree": 2}, "on_each_pair's_order": {"agree": 3, "disagree": 0}}, "HSE06-D3(BJ) against r²SCAN+rVV10": {"on_each_member's_sign": {"agree": 3, "disagree": 0}, "on_each_pair's_order": {"agree": 3, "disagree": 0}, "mean_difference": -0.59, "mean_absolute_difference_as_percent_of_the_mean_size": 34.0, "mean_absolute_difference_in_changes_between_members_as_percent_of_their_mean_size": 23.1}, "rev-vdW-DF2 against r²SCAN+rVV10": {"on_each_member's_sign": {"agree": 3, "disagree": 0}, "on_each_pair's_order": {"agree": 3, "disagree": 0}, "mean_difference": -0.69, "mean_absolute_difference_as_percent_of_the_mean_size": 39.8, "mean_absolute_difference_in_changes_between_members_as_percent_of_their_mean_size": 1.9}, "ωB97M-V against r²SCAN+rVV10": {"on_each_member's_sign": {"agree": 3, "disagree": 0}, "on_each_pair's_order": {"agree": 3, "disagree": 0}, "mean_difference": -0.17, "mean_absolute_difference_as_percent_of_the_mean_size": 9.8, "mean_absolute_difference_in_changes_between_members_as_percent_of_their_mean_size": 0.0}, "RPBE against r²SCAN+rVV10": {"on_each_member's_sign": {"agree": 1, "disagree": 2}, "on_each_pair's_order": {"agree": 3, "disagree": 0}, "mean_difference": -1.77, "mean_absolute_difference_as_percent_of_the_mean_size": 101.9, "mean_absolute_difference_in_changes_between_members_as_percent_of_their_mean_size": 2.8}}}, {"quantity": "the energy to take up the last ligand from another reagent, in eV", "methods_and_checks": ["A model of a step in thermal atomic layer etching. Materials and reagents are varied systematically, so this pair needn't be a known or workable etch. Each value is the energy of its equation's right side less the left, so a large positive one is a very unfavourable step. What isn't in square brackets is a gas. Each gas is the one written molecule, though some would condense or form dimers, as those of Al and Ga do strongly. Plane-wave PAW DFT, with no zero-point terms. Learned potentials proposed the structures, r²SCAN+rVV10 converged them, and any other method is a single point on those. RPBE has no dispersion term, so can put a state that dispersion binds, as it does a large adsorbed molecule, far too high. This sort missed our check against the temperatures at which chlorosilanes and TiCl₄ begin to etch fluoride powders, which tests only an order. Over 17 cases, the energy of an atom's whole removal from one flat face in r²SCAN+rVV10 put 28 of 38 like pairs (74%) in the measured order, where the mark was 75% and chance gives 50%. Those cases rest on seven slabs, and no other ligand or sort of surface was tested. With two or more ligands on the atom, one search alone can miss a far lower form. "], "members": [{"member": "1", "note": "[surface] + SiI₄ → [Ga with 1 I] + SiFI₃.", "r²SCAN+rVV10": -0.93, "HSE06-D3(BJ)": -0.86, "rev-vdW-DF2": -0.9, "RPBE": -0.55, "ωB97M-V": -0.94}, {"member": "2", "note": "[Ga with 1 I] + SiI₄ → [Ga with 2 I] + SiFI₃. By a learned potential, the surface with 2 I on its Ga atom and 2 F fewer is metastable by about 1.0 eV.", "r²SCAN+rVV10": -0.46, "HSE06-D3(BJ)": -0.37, "rev-vdW-DF2": -0.43, "RPBE": 0.08, "ωB97M-V": -0.45}, {"member": "3", "note": "[Ga with 2 I] + SiI₄ → [Ga with 3 I] + SiFI₃. With 3 I, the Ga atom has moved 4.2 Å from its site, and is already partly removed. By a learned potential, the surface with 3 I on its Ga atom and 3 F fewer is metastable by about 2.2 eV.", "r²SCAN+rVV10": 0.29, "HSE06-D3(BJ)": 0.0, "rev-vdW-DF2": -0.12, "RPBE": -0.91, "ωB97M-V": 0.18}], "agreement": {"margin": 0.03, "all methods but RPBE": {"on_each_member's_sign": {"agree": 2, "disagree": 1}, "on_each_pair's_order": {"agree": 3, "disagree": 0}}, "all methods": {"on_each_member's_sign": {"agree": 1, "disagree": 2}, "on_each_pair's_order": {"agree": 1, "disagree": 2}}, "HSE06-D3(BJ) against r²SCAN+rVV10": {"on_each_member's_sign": {"agree": 2, "disagree": 0, "too_close_to_tell": 1}, "on_each_pair's_order": {"agree": 3, "disagree": 0}, "mean_difference": -0.0433, "mean_absolute_difference_as_percent_of_the_mean_size": 26.8, "mean_absolute_difference_in_changes_between_members_as_percent_of_their_mean_size": 31.1}, "rev-vdW-DF2 against r²SCAN+rVV10": {"on_each_member's_sign": {"agree": 2, "disagree": 1}, "on_each_pair's_order": {"agree": 3, "disagree": 0}, "mean_difference": -0.117, "mean_absolute_difference_as_percent_of_the_mean_size": 28.0, "mean_absolute_difference_in_changes_between_members_as_percent_of_their_mean_size": 36.1}, "ωB97M-V against r²SCAN+rVV10": {"on_each_member's_sign": {"agree": 3, "disagree": 0}, "on_each_pair's_order": {"agree": 3, "disagree": 0}, "mean_difference": -0.0367, "mean_absolute_difference_as_percent_of_the_mean_size": 7.7, "mean_absolute_difference_in_changes_between_members_as_percent_of_their_mean_size": 9.8}, "RPBE against r²SCAN+rVV10": {"on_each_member's_sign": {"agree": 1, "disagree": 2}, "on_each_pair's_order": {"agree": 1, "disagree": 2}, "mean_difference": -0.0933, "mean_absolute_difference_as_percent_of_the_mean_size": 126.2, "mean_absolute_difference_in_changes_between_members_as_percent_of_their_mean_size": 142.6}}}, {"quantity": "the energy of the whole removal from this site by that reagent, in eV", "methods_and_checks": ["A model of a step in thermal atomic layer etching. Materials and reagents are varied systematically, so this pair needn't be a known or workable etch. Each value is the energy of its equation's right side less the left, so a large positive one is a very unfavourable step. What isn't in square brackets is a gas. Each gas is the one written molecule, though some would condense or form dimers, as those of Al and Ga do strongly. Plane-wave PAW DFT, with no zero-point terms. Learned potentials proposed the structures, r²SCAN+rVV10 converged them, and any other method is a single point on those. RPBE has no dispersion term, so can put a state that dispersion binds, as it does a large adsorbed molecule, far too high. This sort missed our check against the temperatures at which chlorosilanes and TiCl₄ begin to etch fluoride powders, which tests only an order. Over 17 cases, the energy of an atom's whole removal from one flat face in r²SCAN+rVV10 put 28 of 38 like pairs (74%) in the measured order, where the mark was 75% and chance gives 50%. Those cases rest on seven slabs, and no other ligand or sort of surface was tested. With two or more ligands on the atom, one search alone can miss a far lower form. "], "members": [{"member": "1", "note": "[surface] + SiI₄ → [vacancy] + GaF₂I + SiFI₃. In r²SCAN+rVV10 the vacancy can heal by 1.1 eV.", "r²SCAN+rVV10": 3.54, "HSE06-D3(BJ)": 3.14, "rev-vdW-DF2": 2.6, "RPBE": 1.16, "ωB97M-V": 3.33}, {"member": "2", "note": "[surface] + 2 SiI₄ → [vacancy] + GaFI₂ + 2 SiFI₃. In r²SCAN+rVV10 the vacancy can heal by 1.1 eV.", "r²SCAN+rVV10": 2.41, "HSE06-D3(BJ)": 2.09, "rev-vdW-DF2": 1.54, "RPBE": 0.13, "ωB97M-V": 2.2}, {"member": "3", "note": "[surface] + 3 SiI₄ → [vacancy] + GaI₃ + 3 SiFI₃. In r²SCAN+rVV10 the vacancy can heal by 1.1 eV.", "r²SCAN+rVV10": 1.32, "HSE06-D3(BJ)": 1.06, "rev-vdW-DF2": 0.53, "RPBE": -0.85, "ωB97M-V": 1.1}], "agreement": {"margin": 0.03, "all methods but RPBE": {"on_each_member's_sign": {"agree": 3, "disagree": 0}, "on_each_pair's_order": {"agree": 3, "disagree": 0}}, "all methods": {"on_each_member's_sign": {"agree": 2, "disagree": 1}, "on_each_pair's_order": {"agree": 3, "disagree": 0}}, "HSE06-D3(BJ) against r²SCAN+rVV10": {"on_each_member's_sign": {"agree": 3, "disagree": 0}, "on_each_pair's_order": {"agree": 3, "disagree": 0}, "mean_difference": -0.327, "mean_absolute_difference_as_percent_of_the_mean_size": 13.5, "mean_absolute_difference_in_changes_between_members_as_percent_of_their_mean_size": 6.3}, "rev-vdW-DF2 against r²SCAN+rVV10": {"on_each_member's_sign": {"agree": 3, "disagree": 0}, "on_each_pair's_order": {"agree": 3, "disagree": 0}, "mean_difference": -0.867, "mean_absolute_difference_as_percent_of_the_mean_size": 35.8, "mean_absolute_difference_in_changes_between_members_as_percent_of_their_mean_size": 6.8}, "ωB97M-V against r²SCAN+rVV10": {"on_each_member's_sign": {"agree": 3, "disagree": 0}, "on_each_pair's_order": {"agree": 3, "disagree": 0}, "mean_difference": -0.213, "mean_absolute_difference_as_percent_of_the_mean_size": 8.8, "mean_absolute_difference_in_changes_between_members_as_percent_of_their_mean_size": 0.5}, "RPBE against r²SCAN+rVV10": {"on_each_member's_sign": {"agree": 2, "disagree": 1}, "on_each_pair's_order": {"agree": 3, "disagree": 0}, "mean_difference": -2.28, "mean_absolute_difference_as_percent_of_the_mean_size": 93.9, "mean_absolute_difference_in_changes_between_members_as_percent_of_their_mean_size": 9.5}}}]}